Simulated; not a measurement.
{"defect": "a vacancy of O", "place": "4.0 Å from the electrode's outer plane at interface 2, in the orthorhombic Hf₀.₅Zr₀.₅O₂", "stack": "orthorhombic Hf₀.₅Zr₀.₅O₂ between W(001) electrodes", "series": ["A vacancy of O (3-fold in the interior), in a stack of orthorhombic Hf₀.₅Zr₀.₅O₂ between W(001) electrodes, by its depth"], "model": "The clean cell has 258 atoms and an area of 133 Å², with sides of 11.4 and 11.7 Å. It repeats the electrode and the oxide with no vacuum, so it's a shorted capacitor with two interfaces, whose outer planes of metal are 18.3 Å apart. The electrode is 6 atomic planes of bcc W(001). It's strained by +3.0% and −1.2% in the plane, to fit the oxide, which has r²SCAN's lattice. The oxide has its exact formula, with no further oxygen for the electrode. Its interior is polarised across the layers, from interface 2 towards interface 1, and its planes of Hf and Zr alternate. From interface 1 to 2, its planes of 10 cations have 10, 20, 20, 20, 20, 18 and 12 O atoms before, between and after them. At interface 2 the electrode has drawn O outwards, so that the oxide's outer layers there are rebuilt and have O vacancies of their own. The learned potential PET-MAD annealed its faces from 2200 K, with springs that kept the electrode whole and the layers from mixing. r²SCAN took the lowest of 3 such stacks, tried 14 local disturbances on it (none of the last round lowered it by over 0.06 eV), and relaxed its atoms and period. It is one model, and a real interface has many structures.", "method": "Plane-wave PAW DFT, with waves that fade out about a cutoff of 510 eV and end at 561, a shifted 2×2×1 k-mesh and 0.2 eV of Gaussian smearing, extrapolated to none. The meta-GGA r²SCAN and the screened hybrid HSE06 each relaxed all the atoms, and the meta-GGA LAK is a single point on r²SCAN's structures. Each functional's last run had a search for lower electronic states, and a free spin unless a note says otherwise. A hybrid gives the oxide the widest gap of these, and is the least suited to the metal. The learned potential PET-MAD relaxed 8 starts at this site. r²SCAN relaxed 3 of the resulting forms and the unrelaxed site, and then the lowest with its ions moved as for a higher and a lower charge. HSE06 began from r²SCAN's lowest, from any near rival of another charge, from the unrelaxed site, and with those moves if a level lay near the Fermi level. Before r²SCAN's lowest form was chosen, another learned potential relaxed 64 distortions of the best so far, and r²SCAN relaxed 2 of the new forms that it gave. The lattice is the clean stack's. Every formation energy includes r²SCAN's step to a 4×4×1 mesh, which is −0.00 eV. The oxide's band edges are its bulk's in the same functional, lined up by the potential at its inner atoms. The cell is neutral, so any charge on the defect comes from the electrodes, whose Fermi level sets it. Every value is for this cell's 7.5 × 10¹³ defects per cm², with no correction to a lone defect. Inside the oxide that density favours smaller charges, lowers a positive defect's levels and raises a negative one's. No value has vibrations or temperature.", "known_errors": "Against 10 measured barriers for electrons, in stacks with stoichiometric interfaces, HSE06 was 1.34 eV off on average (42% of their size), mostly too low. That failed our check, as it did no better between like cases than predicting no change. Against 8 measured barriers for electrons, in stacks with oxidised interfaces, HSE06 was 0.80 eV off on average (25% of their size), mostly too low. That failed our check, as it did no better between like cases than predicting no change. A defect's shift of the barrier had the measured sign in 9 of 9 cases in HSE06, as a median over sites, though 7 of those medians were under 0.1 eV. No formation energy or size of a shift was checked. Where this model's barriers differ from a real gate's, a defect inside the oxide can take another charge there, and its energy differs by about its charge times that. In r²SCAN, doubling the cell's area (at one k-point) lowered the formation energies of charged defects inside the oxide by 0.07 to 0.21 eV in HfO₂ (four cases, averaging 3.5% of their mean size) and by 0.4 to 0.5 eV in SiO₂ (three, 23%). It moved two in amorphous Al₂O₃ by −0.1 and +0.7 eV, the second of which had rebuilt the small cell's glass, and two at an interface by up to 0.06 eV. A harder search, from other random starts, agreed within 0.02 eV in 22 of 23 sampled cases, and lowered one O vacancy in a glass by 1.4 eV (23%). Both used only PET-MAD. Further starts from another learned potential lowered 5 of 50 cases by over 0.1 eV, by a median of 0.4 eV (19%) and up to 4.8, and the method says whether this case had those. No search annealed, so a lower form can still be missed, above all in a glass.", "notes": ["In HSE06, LAK and r²SCAN the program warned that some Bader basins are unstable, as they can be in a metal, so those atoms' charges are less sure."], "conventions": "A formation energy exchanges atoms with O₂ molecules. Edges and peaks count from the Fermi level, and the near atoms' places from the defect, with z rising through the oxide from interface 1 to 2. The barrier runs from the Fermi level to the oxide's conduction edge, and HSE06's is for its own relaxed stack. The bands' shift fades towards a far electrode because the two are shorted. The barrier's shift follows that of the bands back to the nearer interface, and a positive one raises the electrode's effective work function. A peak is one in the density of Kohn–Sham states on the oxide's atoms near the defect, between −5 and +2.8 eV, and isn't a charge transition level. An orbital of both spins that lay wholly on those atoms would count as two states. The energy of moving this site's O atom elsewhere is the vacancy's formation energy plus that of the O in its new place, in a separate cell with r²SCAN's structure, so the two don't interact. A negative scavenging energy means that the electrode's interior would take it. An O that is added at the interface often takes another's site and pushes that one along it or into the oxide, so its energy depends on this model's structure.", "the_site_in_the_clean_stack_in_r²SCAN": [{"atom": "O222", "bonds_angstrom": ["Zr 1.99", "Zr 2.04", "Hf 2.09"], "bader_charge": -1.33}], "formation_energy_eV": {"HSE06": 5.99, "LAK": 5.96, "r²SCAN": 6.18}, "scavenging_energies_eV": {"between the electrode's inner atoms": {"HSE06": 6.03, "LAK": 5.96, "r²SCAN": 5.79}}, "moving_its_O_to_the_nearer_interface_eV": {"HSE06": 1.25, "LAK": 1.05, "r²SCAN": 1.19}, "electron_barrier_of_the_clean_interface_eV": {"HSE06": 1.57, "LAK": 1.29, "r²SCAN": 1.24}, "shift_of_that_barrier_eV": {"HSE06": -0.02, "LAK": -0.04, "r²SCAN": -0.04}, "agreement_of_the_functionals": {"formation_energy": "the same sign in all, with a spread of 0.22 eV, or 4% of its mean size", "shift_of_the_barrier": "within 0.02 eV of zero in some, with a spread of 0.02 eV"}, "relaxed_structure": {"HSE06": {"bonds_angstrom": {"Zr243": {"O251": 2.04, "O231": 2.05, "O234": 2.06, "O227": 2.14, "O225": 2.29, "Zr242": 3.56}, "Zr242": {"O250": 1.88, "O232": 1.96, "O219": 2.05, "O221": 2.13, "Zr243": 3.56}, "Hf212": {"O203": 2.04, "O189": 2.09, "O202": 2.16, "O223": 2.18, "O194": 2.18, "O219": 2.27}}, "distances_across_the_vacancy_angstrom": {"Zr242–Hf212": {"now": 3.17, "clean": 3.25}, "Zr243–Hf212": {"now": 3.34, "clean": 3.48}, "Zr243–Zr242": {"now": 3.56, "clean": 3.77}}, "largest_move_of_a_host_atom_angstrom": {"within 5 Å": 0.19, "beyond": 0.06}, "near_atoms_angstrom": {"Zr243": [1.71, 0.37, 0.65], "Zr242": [-1.54, -1.08, 0.49], "Hf212": [-0.62, 1.08, -1.64], "O202": [-0.54, -0.99, -2.25], "O219": [-2.44, 0.54, -0.38], "O231": [0.67, 1.46, 2.03], "O225": [2.13, -1.7, -0.23], "O232": [-0.51, -2.7, 0.11], "O223": [-0.93, 2.62, -0.13], "O203": [1.3, 1.01, -2.32], "O250": [-1.77, -0.59, 2.29], "O234": [1.86, 2.31, -0.01], "Hf213": [0.66, -2.57, -1.57], "O251": [2.61, -0.65, 2.18], "O227": [3.64, 0.4, -0.28], "O189": [-2.24, 0.75, -2.92], "Zr239": [-2.72, 2.4, 1.02], "O221": [-3.23, -2.05, -0.36], "O194": [-0.7, 2.95, -2.75]}}, "r²SCAN": {"bonds_angstrom": {"Zr243": {"O251": 2.05, "O231": 2.05, "O234": 2.07, "O227": 2.16, "O225": 2.29, "Zr242": 3.57}, "Zr242": {"O250": 1.9, "O232": 1.97, "O219": 2.06, "O221": 2.14, "Zr243": 3.57}, "Hf212": {"O203": 2.04, "O189": 2.09, "O202": 2.16, "O223": 2.17, "O194": 2.18, "O219": 2.26}}, "distances_across_the_vacancy_angstrom": {"Zr242–Hf212": {"now": 3.18, "clean": 3.26}, "Zr243–Hf212": {"now": 3.33, "clean": 3.48}, "Zr243–Zr242": {"now": 3.57, "clean": 3.77}}, "largest_move_of_a_host_atom_angstrom": {"within 5 Å": 0.2, "beyond": 0.05}}}, "other_minima_without_the_electronic_search": {"HSE06": [{"eV_higher": 0.31, "spin_in_the_oxide_muB": 1.0}, {"eV_higher": 0.35}], "r²SCAN": [{"eV_higher": 0.25}, {"eV_higher": 0.31, "spin_in_the_oxide_muB": 0.9}, {"eV_higher": 0.86, "spin_in_the_oxide_muB": 0.5}]}, "electrons": {"HSE06": {"oxide_edges_nearest_the_defect_in_the_clean_stack_eV": {"valence": -4.06, "conduction": 1.51}, "those_edges_as_the_layer_of_defects_shifts_them_eV": {"valence": -4.06, "conduction": 1.5}, "peaks_that_it_adds_in_that_gap": [{"eV": -1.26, "state": "filled", "states_on_the_near_atoms": 1.8, "mostly_on": ["Zr243", "Zr242", "Hf212"]}], "bader_electrons_gained_by_the_electrode": -0.01, "bader_charges": {"Zr243": 2.14, "Zr242": 2.24, "Hf212": 2.42}, "their_changes_from_the_clean_stack": {"Zr243": -0.53, "Zr242": -0.4, "Hf212": -0.34}, "spin_on_the_near_atoms_muB": 0.0, "shift_of_the_oxide's_bands_eV_by_distance_from_that_interface": {"5 Å": 0.0, "8 Å": -0.01, "10 Å": -0.01, "12 Å": -0.01, "14 Å": -0.01}}, "LAK": {"oxide_edges_nearest_the_defect_in_the_clean_stack_eV": {"valence": -3.36, "conduction": 1.22}, "those_edges_as_the_layer_of_defects_shifts_them_eV": {"valence": -3.36, "conduction": 1.22}, "peaks_that_it_adds_in_that_gap": [{"eV": -1.03, "state": "filled", "states_on_the_near_atoms": 1.8, "mostly_on": ["Zr243", "Zr242", "Hf212"]}], "bader_electrons_gained_by_the_electrode": -0.01, "bader_charges": {"Zr243": 2.14, "Zr242": 2.19, "Hf212": 2.43}, "their_changes_from_the_clean_stack": {"Zr243": -0.52, "Zr242": -0.43, "Hf212": -0.34}, "spin_on_the_near_atoms_muB": 0.0, "shift_of_the_oxide's_bands_eV_by_distance_from_that_interface": {"5 Å": -0.01, "8 Å": -0.02, "10 Å": -0.02, "12 Å": -0.02, "14 Å": -0.01}}, "r²SCAN": {"oxide_edges_nearest_the_defect_in_the_clean_stack_eV": {"valence": -3.28, "conduction": 1.17}, "those_edges_as_the_layer_of_defects_shifts_them_eV": {"valence": -3.28, "conduction": 1.17}, "peaks_that_it_adds_in_that_gap": [{"eV": -0.91, "state": "filled", "states_on_the_near_atoms": 1.7, "mostly_on": ["Zr243", "Zr242", "Hf212"]}], "bader_electrons_gained_by_the_electrode": 0.0, "bader_charges": {"Zr243": 2.14, "Zr242": 2.17, "Hf212": 2.37}, "their_changes_from_the_clean_stack": {"Zr243": -0.49, "Zr242": -0.42, "Hf212": -0.35}, "spin_on_the_near_atoms_muB": 0.0, "shift_of_the_oxide's_bands_eV_by_distance_from_that_interface": {"5 Å": 0.0, "8 Å": -0.02, "10 Å": -0.02, "12 Å": -0.02, "14 Å": -0.01}}}, "run_times": ["search of the defect's forms with the learned potential PET-MAD, 3 runs (257 to 259 atoms): 376 to 1,121 s each on 16 vCPUs (AMD EPYC).", "relaxation with r²SCAN, 14 runs (258 to 259 atoms): 137 to 1,338 s each on 16 vCPUs (AMD EPYC, Intel Xeon).", "single point with r²SCAN, 6 runs (258 to 259 atoms): 341 to 911 s each on 32 vCPUs (AMD EPYC, Intel Xeon).", "relaxation with r²SCAN, 6 runs (257 atoms): 974 to 3,156 s each on 32 vCPUs (AMD EPYC, AMD EPYC 9755, Intel Xeon).", "relaxations with a learned potential, and not DFT, 3 runs (257 to 259 atoms): 5 to 16 s each on one shared H100.", "relaxation with r²SCAN, 2 runs (257 atoms): 30 to 40 s each on one H100.", "single point with r²SCAN, 4 runs (257 atoms): 18 to 55 s each on one H100.", "single point with HSE06, 4 runs (257 to 258 atoms): 220 to 244 s each on one H100.", "relaxation with HSE06 (258 atoms): 38 s on one H200.", "single point with HSE06, 3 runs (258 to 259 atoms): 208 to 251 s each on one H200.", "relaxation with HSE06, 5 runs (257 atoms): 58 to 108 s each on one H100.", "single point with LAK, 3 runs (258 to 259 atoms): 1,555 to 2,520 s each on 32 vCPUs (AMD EPYC).", "single point with LAK, 3 runs (257 atoms): 97 to 104 s each on one H100.", "survey of an interstitial's places with the learned potential PET-MAD, 2 runs (259 atoms): 132 to 220 s each on 16 vCPUs (AMD EPYC).", "single point with PBEsol, 3 runs (258 to 259 atoms): 601 to 1,032 s each on 32 vCPUs (AMD EPYC, Intel Xeon)."]}